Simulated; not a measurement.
{"material": "amorphous Ga₀.₉In₀.₁O₁.₅ on Si", "family": "amorphous insulators on silicon, germanium and other cubic channels", "design": {"channel": "Si", "host": "Ga", "guest": "In", "share": 0.1, "nitrogen": 0}, "what": "band alignment of amorphous Ga₀.₉In₀.₁O₁.₅ and Si(001), as the mean of 10 stacks", "method": "A stack is periodic, with two abrupt interfaces on Si(001), and has no native oxide, interlayer, hydrogen or fixed charge. The insulator has just enough extra anions to take the electrons of the faces' cut bonds. The insulator was melted and quenched between the faces by the learned potential PET-MAD, with every mass set to 25 u, under restraints that keep the channel whole, its back bonds free of anions, the anions apart and the film unpolarised. Then r²SCAN relaxed it for up to about eight steps at one k-point, with the channel's inner planes held, and lined up the two sides by the potentials at their atoms. The insulator's edges are medians over 6 cells of the glass alone, which PET-MAD quenched and r²SCAN relaxed. They are from PBE0 with 1/ε∞ of exact exchange, in one snapshot of PET-MAD's zero-point and 300 K vibrations. The channel's edges are HSE06's at r²SCAN's lattice, with the valence edge raised as spin–orbit coupling raises r²SCAN's. The code is our DFT code, but for the channel's lattice and spin–orbit shift and the glass's ε∞, which are VASP's. The optical permittivity is from r²SCAN in VASP.", "check_against_measurements": {"summary": "This method failed its check, against internal photoemission from one group on 12 channels and photoemission from seven groups on silicon. Between channels, a change in the insulator's conduction edge over the channel's valence edge was 0.68 eV off (root mean square), where 0.5 was allowed and predicting no change gives 0.70. A change of insulator was 0.69 eV off for electrons, against 0.64, and 0.87 for holes, against 0.92. Without silica, both were about twice as far off as predicting no change. Against internal photoemission, the conduction edges of insulators other than silica lay 0.5 eV too low on silicon, on average, and 0.5 eV too high on germanium. Barriers for holes were 0.7 eV too high on average, and Al₂O₃'s and HfO₂'s on silicon 0.9 to 2.3 eV too high. Nine of the alloy channels weren't compared, SiGe among them. The channel's gap, which the barrier for electrons subtracts, is unchecked, as are the density, the permittivity and the bonds.", "properties": {}}, "caveats": ["The potential feels no long-range field, and it sets where the ions near the interface end up, and so the interface's dipole. Melting eight pairs again in r²SCAN moved their mean barriers by up to 0.7 eV, and the standard errors leave that out.", "A stack has a gap if r²SCAN gives it over 0.3 eV at its one k-point. The others are averaged in, and the mean is unsound if they are the majority.", "By our own rule, a cell is partly crystallised if its cations' strongest Bragg peak is over half a perfect crystal's. Glassy ones have 0.15 to 0.4 of it, and some lie between.", "The hybrid's gaps of these glasses can miss those of real films by about 2 eV either way. Silica's is 9.9 eV against a measured 8.9 (Afanas'ev and Stesmans, 2000)."], "percent_of_stacks_with_a_gap": 10.0, "channel_gap_ev": 1.117, "values": {"electron_barrier_ev": null, "hole_barrier_ev": null, "insulator_gap_ev": 4.327, "density_g_cm3": 5.225, "optical_permittivity": 3.548}, "standard_errors_of_sampling": {"electron_barrier_ev": 0.101, "hole_barrier_ev": 0.108, "insulator_gap_ev": 0.078, "density_g_cm3": 0.071, "optical_permittivity": 0.042}, "standard_deviation_between_stacks_ev": 0.294, "with_the_glass_edges_from": {"r2scan": {"electron_barrier_ev": null, "hole_barrier_ev": null}, "hse06": {"electron_barrier_ev": null, "hole_barrier_ev": null}, "dielectric_dependent_pbe0_at_rest": {"electron_barrier_ev": null, "hole_barrier_ev": null}}, "partly_crystallised_but_counted_with_the_rest": {"stacks": "0 of 10", "cells_of_the_glass": "0 of 6"}, "definitions": "The barrier for holes is the channel's valence edge less the insulator's, and that for electrons is the insulator's conduction edge less the channel's. By our own rule, the glass's valence edge passes over one filled level for every 20 anions, which in oxides usually puts it 0.2 to 0.7 eV under the highest, and with nitrogen can put it further. Its conduction edge passes over up to as many empty levels that are spread over fewer than ten atoms.", "notes_on_the_results": {"why_null": "Most of this design's stacks have no gap, so charge can cross their interfaces and pin the line-up. The mean barriers are left null, as are those of each stack with no gap."}, "run_times": ["r²SCAN and HSE06 on the channel's crystal in our DFT code (8 atoms): 26 s on 16 vCPUs (Intel Xeon).", "melt, quench and vibrations of the glass with PET-MAD, 6 runs (125 atoms): 2,489 to 2,679 s each on 4 vCPUs (AMD EPYC).", "r²SCAN relaxation of the glass in our DFT code, 6 runs (125 atoms): 216 to 1,384 s each on 16 vCPUs (AMD EPYC, Intel Xeon).", "levels of the glass in our DFT code, once with HSE06 and twice with dielectric-dependent PBE0, 6 runs (125 atoms): 397 to 1,315 s each on 16 vCPUs (AMD EPYC, Intel Xeon).", "melt and quench of the insulator on the channel with PET-MAD, 10 runs (239 atoms): 764 to 2,021 s each on 16 vCPUs (AMD EPYC, Intel Xeon).", "r²SCAN relaxation of the stack in our DFT code, 10 runs (239 atoms): 159 to 320 s each on 16 vCPUs (AMD EPYC, Intel Xeon)."]}